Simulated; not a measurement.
{"formula": "SrCaMn2O6", "space_group": "Pmc2_1", "property": "surface energy and band edges", "of": {"face": "(1 0 0)", "terminations": ["SrO, with O at 1.75 Å beneath it as cut", "O, with Mn at 0.17 Å beneath it as cut"]}, "method": {"name": "r²SCAN+U (U = 1.7 eV on Mn) on a slab, with HSE06 for the band edges that are marked so", "program": "dft"}, "notes": ["The cut breaks 28.2 Sr–O (2.47 to 3.02 Å) and 7.1 Mn–O (1.93 Å) bonds per nm², for the two new faces together.", "The slab's two sides differ, so its energy and stress are their means, and any pair of numbers is in the order of the terminations.", "With a U, the d or f electrons at a face may have several states, and no other was sought.", "The slab is bare and stoichiometric. A learned potential (PET-OMat) chose its cut and starting positions, from which r²SCAN+U relaxed it, with its middle held.", "The remaining notes are on the crystal's structure and ground state.", "In our tests on oxides, the gap in r²SCAN with a U missed measured ones by 0.5 eV on average, and was about as often too wide as too narrow.", "r²SCAN+U can choose the wrong magnetic order, or give one to a crystal that really has none."], "caution": "Some of these results are doubtful; see the notes after them.", "structure": {"cell": {"a": 7.527, "b": 5.333, "c": 5.313}, "sites": [["Sr", "2a", 0, 0.2468, 0], ["Ca", "2b", 0.5, 0.2517, 0.0373], ["Mn", "4c", 0.2546, 0.2489, 0.5149], ["O", "2a", 0, 0.2899, 0.5135], ["O", "2b", 0.5, 0.1909, 0.5048], ["O", "4c", 0.2327, 0.0239, 0.2395], ["O", "4c", 0.2841, 0.4753, 0.7881]], "relaxed_in": "r²SCAN+U (U = 1.7 eV on Mn)", "starting_structure": "a calculated one from the Materials Project", "slab": {"atoms": 60, "thickness_A": 22.6, "surface_cell": {"a": 5.33, "b": 5.31, "gamma": 90.0}}}, "values": {"mean_surface_energy_J_per_m2": null, "ionisation_energy_eV": null, "electron_affinity_eV": null}, "ground_state": {"method": "r²SCAN+U", "program": "dft", "energy_above_hull_meV_per_atom": 40, "magnetic_order": "antiferromagnetic"}, "notes_on_the_results": {"notes": ["The slab, or the cell that it's set against, may not have kept the crystal's state of spins and orbitals, since the slab has under a quarter of that cell's gap. So its figures are unreliable, and none is given as a value."], "on_the_method": {"known_error": "None applies, since it gives no value."}}, "run_times": {"this_property": ["The learned potential PET-OMat, first guess at the structure, which DFT may not use (20 atoms): 9 s on 4 vCPUs (Intel Xeon).", "The learned potential PET-OMat, screening and relaxations of candidate slabs, 4 runs: from 81 s (at most 96 atoms, 1 face) to 5.8 min (at most 96 atoms, 10 faces) on 16 vCPUs, summing to 13 min.", "r²SCAN+U relaxation in a fixed cell, 11 runs (spin-polarised, cell with vacuum): from 98 s (40 atoms, 12 k-points, 8 steps) to 7.0 min (60 atoms, 49 k-points, 6 steps) on 16 vCPUs (Intel Xeon), summing to 38 min.", "r²SCAN+U single point, 23 runs (spin-polarised): from 24 s (20 atoms, 4×4×4 k-mesh) to 21 min (60 atoms, 121 k-points, cell with vacuum) on 16 vCPUs (Intel Xeon), summing to 83 min.", "r²SCAN+U single point (20 atoms, 60 k-points, spin-polarised): 74 s on 4 vCPUs (Intel Xeon).", "r²SCAN+U single point with band energies, 5 runs (spin-polarised, cell with vacuum): from 3.0 min (60 atoms, 12 k-points, bands at 22 k-points) to 24 min (60 atoms, 121 k-points, bands at 38 k-points) on 16 vCPUs (Intel Xeon), summing to 49 min.", "r²SCAN+U single point with band energies (20 atoms, 32 k-points, bands at 1 k-point, spin-polarised): 41 s on 4 vCPUs (Intel Xeon).", "HSE06 single point with band energies (20 atoms, 32 k-points, bands at 2 k-points, spin-polarised): 68 s on 16 vCPUs (AMD EPYC).", "HSE06 single point, 5 runs (spin-polarised, cell with vacuum): from 3.4 min (40 atoms, 6 k-points) to 11 min (40 atoms, 16 k-points) on 16 vCPUs (Intel Xeon), summing to 34 min.", "Together these used 59 vCPU-hours.", "These runs were for 5 cuts of its faces together."]}}